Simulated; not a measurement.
{"subject": "a clean grain boundary", "material": "Ru (hcp)", "boundary": "(21-31) twin boundary", "method": "Plane-wave PAW DFT in our DFT code, at 0 K, without vibrations or spin–orbit coupling. The cell is a periodic bicrystal of 56 atoms, with two equivalent boundaries about 12 Å apart. r²SCAN relaxed its atoms (to 0.01 eV/Å, from a shaken start in place of the program's test for saddles) and its third vector, with the other two held at r²SCAN's bulk lattice. The boundary's energy is the bicrystal's excess over the perfect crystal, on the same k-points in the plane. The work of separation is the energy to part one boundary into two faces in the same repeat, so it has no plastic work and no larger reconstruction. The faces are as the cut leaves them, and may keep part of the boundary. r²SCAN relaxed the faces on a coarser mesh, and their energy is on the bicrystal's. The values in PBEsol and RPBE are single points on r²SCAN's structures, scaled evenly to each method's own bulk volume. The bicrystal's mesh has 104 k-points, a Gaussian smearing of 0.15 eV is extrapolated to none, and the smooth cutoff's middle is 450 eV in r²SCAN, 450 eV in PBEsol and 450 eV in RPBE. The search for lower electronic states was on for these energies.", "search": "Potentials only proposed the structures. 1,665 trials, many with annealing, varied the grains' slide and the boundary's number of atoms, in repeats of up to 3 coincidence cells. Most ran on the learned potential NEP89, and the learned potential PET-MAD ranked the best. The first two searches, which were independent, ended on the same energy. r²SCAN relaxed 5 candidates, and this is the lowest that ended soundly, or the simplest within 0.003 J/m² plus 0.7% of it. The cut is the weakest that the potential found among 37 flat and wavy ones, with the two weakest compared in r²SCAN.", "lab_check": "This sort missed its lab check, of clean boundaries in metals. The median of three of our higher-energy boundaries stood for a polycrystal. The energies were measured hot, and ours are at 0 K. Works of separation are unchecked.", "our_tests": "These are of samples from all our crystals. Of 62 boundaries searched again, about three times as long and from other seeds, 4 fell by 3 to 5% in energy and no other by over 1%. In 30, grains 1.7 times as thick changed the energy by 1.3% on average (at most 6.5%), and the excess volume by 0.03 Å (10% of its mean). Relaxing 13 again, with no symmetry and the program's own tolerances and test for saddles, left 12 within 0.5%, while one grain of the other transformed. On six, VASP's r²SCAN was within 3% of our DFT code's in the work of separation, and in the energy within 4%, or 0.003 J/m² for a twin of 0.02.", "geometry": {"relation": "The upper grain is the lower one turned by 180° about the boundary's normal.", "disorientation_deg": 32, "lower_grain's_directions": {"x": "[-12-1-3]"}, "r²SCAN_lattice_constants_A": [2.704, 2.704, 4.262], "in_series": ["twins by 180° about the boundary's normal"]}, "boundary_energy_J_m2": {"r²SCAN": 1.965, "PBEsol": 2.117, "RPBE": 1.805}, "work_of_separation_J_m2": {"r²SCAN": 5.08, "PBEsol": 5.44, "RPBE": 4.26}, "agreement": "The methods agree on the sign of the boundary's energy, and span 16% of r²SCAN's value. The methods agree on the sign of the work of separation, and span 23% of r²SCAN's value.", "r²SCAN_form": {"about": "A bond joins atoms within 3.24 Å. An atom is disturbed if its nearest shells, of twelve or more atoms, lie, as a root mean square, over a tenth of the shortest bond from their places in either grain. A hole's radius is the distance from its middle to the nearest nucleus. Counts are for one boundary.", "excess_volume_A3_per_A2": 0.3, "repeat_in_coincidence_cells": 1, "repeat's_area_A2": 31.1, "the_boundary's_plane_is": "no mirror or glide plane", "disturbed_atoms_per_nm2": 35.3, "net_bonds_missing_per_nm2": 22.5, "bonds_cut_in_separation_per_nm2": 38.5, "shortest_distances_A": {"bicrystal": {"Ru–Ru": 2.33}, "bulk": {"Ru–Ru": 2.64}}, "roomiest_hole's_radius_A": {"bicrystal": 2.09, "bulk": 1.89}}, "r²SCAN_sites": {"about": "The 12 most disturbed of the boundary's unlike sites, and then the bulk's.", "columns": ["element", "height_over_the_boundary_A", "in_each_repeat", "bonds", "shortest_bond_A", "mean_bond_A", "voronoi_volume_A3", "bader_charge_e"], "rows": [["Ru", -0.57, 1, 10, 2.47, 2.65, 14.7, 0.01], ["Ru", -0.22, 1, 12, 2.56, 2.76, 14.9, -0.04], ["Ru", 0.57, 1, 10, 2.43, 2.72, 15.6, 0.04], ["Ru", 0.91, 1, 10, 2.33, 2.63, 14.2, 0.0], ["Ru", -1.4, 1, 10, 2.43, 2.61, 13.9, -0.03], ["Ru", -1.34, 1, 10, 2.33, 2.61, 13.8, 0.01], ["Ru", 1.69, 1, 11, 2.47, 2.63, 13.3, -0.02], ["Ru", 1.59, 1, 11, 2.63, 2.71, 15.1, -0.01], ["Ru", -2.07, 1, 11, 2.6, 2.67, 14.1, 0.0], ["Ru", 2.41, 1, 11, 2.62, 2.67, 14.3, 0.01], ["Ru", -2.17, 1, 12, 2.6, 2.71, 14.2, 0.01], ["Ru", 2.51, 1, 12, 2.6, 2.69, 13.7, -0.02], ["Ru", "bulk", null, 12, 2.64, 2.67, 13.5, 0.0]]}, "r²SCAN_other_forms": [{"repeat_in_coincidence_cells": 1, "boundary_energy_J_m2": 2.063, "excess_volume_A3_per_A2": 0.34}, {"repeat_in_coincidence_cells": 2, "boundary_energy_J_m2": 2.146, "excess_volume_A3_per_A2": 0.32}], "r²SCAN_structure": {"about": "The relaxed bicrystal, in Cartesian Å. One boundary lies at z = 12.43, and the other at about 0.", "cell": [[5.048, 0.0, 0.0], [-1.426, 6.17, 0.0], [0.0, 0.0, 24.867]], "atoms": ["Ru 4.06 0.10 0.57", "Ru 3.13 2.56 0.91", "Ru -0.53 4.71 1.59", "Ru 0.55 2.30 1.69", "Ru 2.03 4.41 2.41", "Ru 2.36 0.62 2.51", "Ru 4.89 0.36 3.26", "Ru 3.80 2.75 3.48", "Ru 1.28 2.46 4.16", "Ru 0.19 4.86 4.26", "Ru 2.71 4.57 5.00", "Ru 3.07 0.80 5.14", "Ru 0.54 0.51 5.86", "Ru -0.53 2.93 6.02", "Ru 2.00 2.62 6.74", "Ru 0.92 5.04 6.88", "Ru 3.44 4.75 7.64", "Ru 3.81 0.97 7.76", "Ru 1.28 0.68 8.48", "Ru 0.19 3.10 8.60", "Ru 2.74 2.80 9.28", "Ru 1.61 5.18 9.53", "Ru -0.93 4.89 10.26", "Ru 4.51 1.11 10.36", "Ru 2.00 0.88 11.03", "Ru 0.93 3.22 11.09", "Ru 3.39 2.92 11.86", "Ru 2.25 5.45 12.21", "Ru -0.44 6.07 13.00", "Ru 0.49 3.61 13.35", "Ru 4.16 1.46 14.03", "Ru 3.07 3.87 14.12", "Ru 1.59 1.76 14.84", "Ru 1.26 5.55 14.95", "Ru -1.27 5.81 15.70", "Ru -0.18 3.42 15.91", "Ru 2.34 3.71 16.60", "Ru 3.44 1.31 16.69", "Ru 0.91 1.60 17.43", "Ru 0.55 5.37 17.57", "Ru 3.08 5.66 18.29", "Ru 4.15 3.24 18.46", "Ru 1.62 3.55 19.17", "Ru 2.71 1.13 19.32", "Ru 0.18 1.42 20.07", "Ru -0.19 5.20 20.20", "Ru 2.34 5.49 20.92", "Ru 3.43 3.07 21.03", "Ru 0.88 3.37 21.72", "Ru 2.02 0.99 21.97", "Ru 4.55 1.28 22.70", "Ru -0.89 5.06 22.80", "Ru 1.62 5.29 23.47", "Ru 2.69 2.95 23.52", "Ru 0.23 3.25 24.29", "Ru 1.37 0.72 24.65"]}, "notes_on_the_results": {"doubts": ["In r²SCAN the cleaved cell is spin-polarised."]}, "run_times": ["search for the boundary's low forms, on the learned potential NEP89 (in LAMMPS) and the learned potential PET-MAD, 2 runs: 445 to 524 s each on 16 vCPUs (AMD EPYC, Intel Xeon).", "r²SCAN relaxation of the bulk, in our DFT code (2 atoms): 21 s on 16 vCPUs (AMD EPYC).", "r²SCAN relaxation of one form of the boundary, with single points of it and of the perfect crystal, in our DFT code, 5 runs (56 to 114 atoms): 162 to 344 s each on 16 vCPUs (AMD EPYC).", "search for the boundary's lowest vacancy and self-interstitial, on the search's potentials (168 atoms): 263 s on 16 vCPUs (AMD EPYC).", "r²SCAN relaxation of the boundary's supercell, in our DFT code, 2 runs (168 atoms): 126 to 165 s each on 16 vCPUs (AMD EPYC).", "search for the weakest cut, on the learned potential PET-MAD (56 atoms): 69 s on 16 vCPUs (AMD EPYC).", "r²SCAN relaxation and single point of the cleaved cell, in our DFT code, 2 runs (56 atoms): 3,161 to 4,344 s each on 16 vCPUs (AMD EPYC).", "r²SCAN single points of the bicrystal and the perfect crystal, in our DFT code, 2 runs (56 atoms): 313 to 373 s each on 16 vCPUs (AMD EPYC).", "PBEsol relaxation of the bulk, in our DFT code (2 atoms): 17 s on 16 vCPUs (AMD EPYC).", "PBEsol single points of the bicrystal and the perfect crystal, in our DFT code (56 atoms): 208 s on 16 vCPUs (AMD EPYC).", "PBEsol single point of the cleaved cell, in our DFT code (56 atoms): 249 s on 16 vCPUs (AMD EPYC).", "RPBE relaxation of the bulk, in our DFT code (2 atoms): 17 s on 16 vCPUs (AMD EPYC).", "RPBE single points of the bicrystal and the perfect crystal, in our DFT code (56 atoms): 236 s on 16 vCPUs (AMD EPYC).", "RPBE single point of the cleaved cell, in our DFT code (56 atoms): 292 s on 16 vCPUs (AMD EPYC).", "r²SCAN single points of the bicrystal and the perfect crystal, in our DFT code (114 atoms): 551 s on 32 vCPUs (AMD EPYC)."]}